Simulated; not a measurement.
{"formula": "IrPd2Sb6", "space_group": "P-31m", "property": "Mössbauer parameters", "of": {"nucleus": "121Sb"}, "method": {"name": "r²SCAN", "program": "dft", "known_error": "In our tests its isomer shifts missed 16 measured ones by 0.5 mm/s on average, and its quadrupole couplings missed 83 measured ones of various elements, three of them Sb's, by 10% in the median."}, "notes": ["The parameters are for atoms at rest. Velocities are for the γ ray of 37.13 keV. The coupling is eQVzz, for the ground level's tabulated quadrupole moment Q of −543 mb (Stone, IAEA, INDC(NDS)-0833, 2021).", "The isomer shift is against InSb, from the density at the nucleus by a straight line that is fitted to the measured shifts of 16 sites. In our tests that line put InSb itself at +0.47 mm/s, and not at zero. How well it ranks similar crystals hasn't been tested.", "Spin–orbit coupling is left out, which can move the gradients at and beside Ir and Sb. In our tests it moved some heavy elements' by next to nothing, and Bi's in Bi₂Se₃ by over half."], "values": {"sites": {"Sb": {"isomer_shift_mm_per_s": -0.74, "quadrupole_coupling_mm_per_s": -6.14, "Vzz_1e21_V_per_m2": 14.0, "asymmetry": 0.49, "Vzz_axis": "at 69° to its shortest bond (to Pd)"}}}, "structure": {"cell": {"a": 6.831, "c": 5.235}, "sites": [["Ir", "1a", 0, 0, 0], ["Pd", "2d", "1/3", "2/3", 0.5], ["Sb", "6k", 0.352, 0, 0.2205]], "relaxed_in": "r²SCAN", "starting_structure": "a calculated one from the Alexandria database"}, "ground_state": {"method": "r²SCAN", "program": "dft", "energy_above_hull_meV_per_atom": 107, "magnetic_order": "none"}, "notes_on_the_results": {"notes": ["By Löwdin's projections, Sb's valence shell holds 1.71 s and 3.25 p electrons, of which the p orbital along the axis of Vzz holds 1.01 electrons, and the two across it 1.12 each on average. These counts move charge from anions to cations, so they compare only between sites with like neighbours, and to about 0.03 electron. In our tests an imbalance of under 0.2 electron followed the gradient poorly. In a few test crystals an s electron was worth about −19 mm/s of shift, and a p electron +1."]}, "run_times": {"this_property": ["r²SCAN single point with electric field gradients, 2 runs (9 atoms): 19 s (1,200 k-points) and 27 s (2,304 k-points) on 16 vCPUs (Intel Xeon).", "r²SCAN single point (9 atoms, 640 k-points): 66 s on 4 vCPUs (Intel Xeon).", "Together these used 17 vCPU-minutes."]}}